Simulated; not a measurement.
{"formula": "Tm2CdS4", "space_group": "Fd-3m", "property": "relaxed structure and ground state", "method": {"name": "optB86b-vdW", "program": "VASP 6.6.1", "in_general": "The crystal is relaxed with density functional theory in VASP, a plane-wave PAW code, using optB86b-vdW, a nonlocal van der Waals functional, with spin. DFT starts from a learned potential's guess (PET-MAD or PET-OMat) where that lies near the starting structure, and from the starting structure too where the guess goes far. A few collinear magnetic orders are tried wherever a moment survives, and the relaxation keeps the starting symmetry unless such an order lowers it. All this is at 0 K, for perfectly ordered crystals, without zero-point energy, spin–orbit coupling or a Hubbard U. VASP gives the energies, forces and stresses, and our own optimiser moves the atoms and the cell, with the stress corrected for the finite cutoff.", "caveats": ["Tm's empty 4f level may really lie below the conduction band, and narrow the gap.", "Holding 4f in the core can leave false steps in formation energy against La and Lu, which keep it in the valence. We haven't measured them in optB86b-vdW. A frozen 4f shell overstates the lanthanides' contraction. In our r²SCAN tests against measured cells, insulators' volumes were typically 2% too large with Pr or Nd and 1 to 2% too small with Dy to Tm, against 0.5% too large with Y, La or Lu.", "Our PAW files hold the 4f electrons of Tm in the core, as those of a trivalent ion, so its 4f moments and levels are left out unless a method treats that shell by name."]}, "notes": ["Tm is calculated as trivalent, with its 4f electrons held in the core, so their moment and levels are left out."], "values": {"volume_Å3_per_atom": 24.37, "density_g_per_cm3": 5.63, "formation_energy_eV_per_atom": -1.753, "band_gap_eV": 1.11, "least_direct_gap_eV": 1.11, "magnetic_order_without_4f_moments": "none"}, "structure": {"origin_choice": 2, "cell": {"a": 11.092}, "sites": [["Tm", "16c", 0, 0, 0], ["Cd", "8b", 0.375, 0.375, 0.375], ["S", "32e", 0.2423, 0.2423, 0.2423]], "relaxed_in": "optB86b-vdW", "starting_structure": "a calculated one from the Materials Project", "before_relaxation": {"space_group": "Fd-3m", "origin_choice": 2, "cell": {"a": 11.115}, "sites": [["Tm", "16c", 0, 0, 0], ["Cd", "8b", 0.375, 0.375, 0.375], ["S", "32e", 0.242, 0.242, 0.242]]}}, "notes_on_the_results": {"notes": ["Relaxed Tm₂CdS₄: space group Fd-3m, 14 atoms in the primitive cell, 24.37 Å³ per atom, 5.63 g/cm³", "Neighbours: Tm has 6 S at 2.69 Å [TmS₆ octahedron, angles 86 to 94°]. Cd has 4 S at 2.55 Å [CdS₄ tetrahedron]. S has 1 Cd at 2.55 Å and 3 Tm at 2.69 Å. The shortest Tm–Tm distance is 3.92 Å.", "Formation energy: −1.753 eV per atom, from hcp Tm (space group P6_3/mmc), hcp Cd (space group P6_3/mmc) and orthorhombic S₈ (space group Fddd).", "Holding 4f in the core can leave false steps in formation energy against La and Lu, which keep it in the valence. We haven't measured them in optB86b-vdW. A frozen 4f shell overstates the lanthanides' contraction. In our r²SCAN tests against measured cells, insulators' volumes were typically 2% too large with Pr or Nd and 1 to 2% too small with Dy to Tm, against 0.5% too large with Y, La or Lu. Tm's empty 4f level may really lie below the conduction band, and narrow the gap.", "Magnetism: no moments survive from a start with parallel spins. Tm's 4f moment is left out, since its 4f electrons are held in the core.", "Band gap (optB86b-vdW): 1.11 eV, direct, at Γ."]}, "run_times": {"this_calculation": ["The learned potential PET-OMat, first guess at the structure, which DFT may not use (14 atoms): 7 s on 4 vCPUs (AMD EPYC).", "VASP, optB86b-vdW single point, 2 runs (14 atoms): 33 s (16 k-points, spin-polarised, light settings) and 51 s (4×4×4 k-mesh) on 16 vCPUs (AMD EPYC).", "The learned potential PET-OMat, finite-difference Hessian to precondition DFT's relaxation (14 atoms): 12 s on 4 vCPUs (AMD EPYC).", "VASP, optB86b-vdW relaxation (14 atoms, 16 k-points, 3 steps): 2.3 min on 16 vCPUs (AMD EPYC).", "VASP, optB86b-vdW single point with band energies (14 atoms, 3×3×3 k-mesh, bands at 22 k-points): 65 s on 16 vCPUs (AMD EPYC).", "Together these used 78 vCPU-minutes."]}}